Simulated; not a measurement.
{"formula": "ScAu2Ge", "space_group": "Cmcm", "property": "electric field gradients and quadrupole couplings", "method": {"name": "r²SCAN", "program": "dft", "known_error": "These runs use's own PAW data, which differ from the ground state's."}, "notes": ["The gradients are for atoms at rest. Vzz is the tensor's principal value of largest size. A coupling is the size of eQVzz/h, for the isotope's tabulated quadrupole moment Q (Stone, IAEA, INDC(NDS)-0833, 2021).", "Spin–orbit coupling is left out, which can move the gradients at and beside Au. In our tests it moved some heavy elements' by next to nothing, and Bi's in Bi₂Se₃ by over half."], "caution": "Some of these results are doubtful; see the notes after them.", "values": {"sites": {"Sc": {"Vzz_1e21_V_per_m2": -0.79, "asymmetry": 0.41, "isotope": "45Sc", "quadrupole_coupling_size_MHz": 4.21, "highest_NQR_line_MHz": 0.885}, "Au": {"Vzz_1e21_V_per_m2": 9.62, "asymmetry": 0.75, "Vzz_axis": "along a", "isotope": "197Au", "quadrupole_coupling_size_MHz": 127, "highest_NQR_line_MHz": 69.3}, "Ge": {"Vzz_1e21_V_per_m2": 5.93, "asymmetry": 0.66, "isotope": "73Ge", "quadrupole_coupling_size_MHz": 28.1, "highest_NQR_line_MHz": 4.51}}}, "structure": {"cell": {"a": 4.006, "b": 10.33, "c": 7.104}, "sites": [["Sc", "4c", 0, 0.0606, 0.25], ["Au", "8f", 0, 0.372, 0.0477], ["Ge", "4c", 0, 0.7753, 0.25]], "relaxed_in": "r²SCAN", "starting_structure": "a calculated one from the Alexandria database"}, "ground_state": {"method": "r²SCAN", "program": "dft", "energy_above_hull_meV_per_atom": 108, "magnetic_order": "none"}, "notes_on_the_results": {"notes": ["By Löwdin's projections in the DFT code, Au's d orbitals hold 9.61 electrons, and dxy + dx²−y² − (dxz + dyz)/2 − dz² is +0.01, with z along the axis of Vzz. These counts move charge from anions to cations, so they compare only between sites with like neighbours, and to about 0.03 electron. A positive imbalance makes Vzz more positive, but uneven p orbitals, which aren't counted, often outweigh it.", "The gradient at Au is less sure than the known error says. Those of linear gold(I) were 11 to 38% too small, and those of square-planar gold(III) up to 1.9 mm/s off, most of all where the measured one is near zero.", "At Sc and Ge, a coarser mesh of k-points may change the gradient by up to a quarter, or by 0.04 × 10²¹ V/m² where it is small.", "The remaining notes are on the crystal's structure and ground state.", "The crystal's relaxation began in space group P2_1/m with 8 atoms in the primitive cell, and ended within 0.03 Å of the higher symmetry of space group Cmcm."]}, "run_times": {"this_property": ["r²SCAN single point with electric field gradients (8 atoms, 2,688 k-points): 40 s on 16 vCPUs (Intel Xeon).", "r²SCAN single point with electric field gradients on a coarser k-mesh as a check (8 atoms, 1,296 k-points): 80 s on 4 vCPUs (Intel Xeon).", "r²SCAN single point (8 atoms, 648 k-points): 30 s on 16 vCPUs (Intel Xeon).", "Together these used 24 vCPU-minutes."]}}